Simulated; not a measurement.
{"formula": "C9H11NOS", "space_group": "P-1", "property": "band gap", "method": {"name": "HSE06, without phonons or spin–orbit coupling, but for the values that name the coupling", "program": "dft", "known_error": ""}, "notes": ["Coordinates of k are in the reciprocal axes of the conventional cell."], "structure": {"cell": {"a": 5.855, "b": 7.816, "c": 9.953, "alpha": 102.03, "beta": 93.68, "gamma": 104.3}, "sites": [["C", "2i", 0.0509, 0.3805, 0.1608], ["C", "2i", 0.0542, 0.1256, 0.2844], ["C", "2i", 0.077, 0.3244, 0.2989], ["C", "2i", 0.1223, 0.9764, 0.6629], ["C", "2i", 0.2234, 0.0372, 0.2162], ["C", "2i", 0.2695, 0.3962, 0.0842], ["C", "2i", 0.3445, 0.2218, 0.0398], ["C", "2i", 0.3967, 0.2357, 0.5817], ["C", "2i", 0.427, 0.1473, 0.1606], ["H", "2i", 0.0142, 0.5133, 0.1827], ["H", "2i", 0.0572, 0.6389, 0.6378], ["H", "2i", 0.1029, 0.7146, 0.9071], ["H", "2i", 0.1988, 0.1174, 0.9719], ["H", "2i", 0.2491, 0.4032, 0.3569], ["H", "2i", 0.2487, 0.9176, 0.6078], ["H", "2i", 0.2355, 0.4461, -0.0079], ["H", "2i", 0.4188, 0.5002, 0.1497], ["H", "2i", 0.4913, 0.2462, 0.9775], ["H", "2i", 0.5287, 0.2608, 0.2441], ["H", "2i", 0.4583, 0.9402, 0.8723], ["O", "2i", 0.1924, 0.872, 0.2032], ["N", "2i", 0.4464, 0.7337, 0.483], ["S", "2i", 0.1614, 0.2087, 0.675]], "relaxed_in": "r²SCAN+rVV10", "starting_structure": "a measured one from the Crystallography Open Database"}, "values": {"band_gap_eV": 3.94, "gap_type": "indirect", "valence_top_at": "zone-boundary point k = (0.5, 0, 0)", "conduction_bottom_at": "zone-boundary point k = (0.5, −0.5, 0.5)", "least_direct_gap_eV": 3.99, "least_direct_gap_at": "zone-boundary point k = (0.5, −0.5, 0.5)", "band_gap_with_spin_orbit_eV": 3.94}, "ground_state": {"method": "r²SCAN+rVV10", "program": "dft", "energy_above_hull_meV_per_atom": 218, "band_gap_eV": 3.08, "magnetic_order": "none"}, "notes_on_the_results": {"notes": ["Spin–orbit coupling doesn't change the gap in r²SCAN on this structure, and so is taken not to change HSE06's.", "The remaining notes are on the crystal's structure and ground state.", "Its volume ends 8% smaller than in the measured structure from which it began. The calculation leaves out thermal and zero-point expansion."]}, "run_times": {"this_property": ["HSE06 single point with band energies (46 atoms, 18 k-points, bands at 6 k-points): 34 s on 16 vCPUs (Intel Xeon).", "r²SCAN single point, 2 runs (46 atoms): 8 s (24 k-points) and 13 s (112 k-points) on 16 vCPUs (Intel Xeon).", "r²SCAN single point with band energies, 2 runs (46 atoms, 24 k-points): 10 s (bands at 54 k-points) and 19 s (bands at 118 k-points) on 16 vCPUs (Intel Xeon).", "r²SCAN+SOC single point with band energies (46 atoms, 24 k-points, with a search for the band edges over many further k-points): 29 s on 16 vCPUs (Intel Xeon).", "Together these used 30 vCPU-minutes.", "Of these, the runs added for a study of the band edges with spin–orbit coupling (methods run: r²SCAN, r²SCAN+SOC) used 21 vCPU-minutes.", "A calculation may also rest on runs that weren't added for it."]}}